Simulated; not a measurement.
{"film": "amorphous InGaZnO₄ of low density (5.53 g/cm³)", "defect": "one added H", "method": "Plane-wave PAW DFT in VASP 6.6.1, with the potentials In_d, Ga_d_GW, Zn, O and H, at 450 eV, in a periodic amorphous cell of about 72 metal atoms, made self-consistent at the one k-point (¼, ¼, ¼). Each run begins with a rough one in PBEsol, which in a charged cell gives a BRMIX warning, as it starts from neutral atoms. Every run is a single point at a structure that r²SCAN relaxed in our DFT code, in a cell that a learned potential had quenched. A defect's structure is a minimum from a search about one site. It needn't be the lowest there, nor its charge the stable one. The cell has one defect for about 100 O, and a uniform background cancels any charge. Its O are matched to the perfect film's by the least movement, which also names any vacant site, and a distance from the defect is from the nearest of that site and its H. r²SCAN and LAK are meta-GGAs, and HSE06 is a screened hybrid. A quadrupole coupling, as NMR sees it, is C_Q = eQV_zz/h, where V_zz is the largest principal value in size of the electric field gradient at the nucleus, with the atoms at rest and no spin. η is that tensor's asymmetry, from 0 to 1, and near 1 the sign of C_Q means little. Q is 2.85783 for ²H, −25.58 for ¹⁷O, 772 for ¹¹⁵In, 107 for ⁷¹Ga and 122 for ⁶⁷Zn, in mb (Pyykkö, Mol. Phys. 116, 1328, 2018), the last good to 8%. The cores are frozen, so their polarisation is left out. The atoms described are any H, any hydroxyl's O, the nearest metal to any H on metal and, where electrons are trapped, the nearby metal or pair of metals whose spheres gain most s electrons in r²SCAN. Beside an H, those must also match the metals that hold the electrons in our DFT code. If that leaves no O or no metal, the most changed one is added, which is that within 4 Å whose 1s level the defect moves most, up or down. In, Ga and Zn count as bonded to O within 2.65, 2.35 and 2.5 Å, and to H within 2.45, 2.2 and 2.25, and H to O within 1.3.", "film's_making": "The film is modelled by 8 cubic, periodic and stoichiometric cells of 168 atoms, with no surface and no hydrogen of their own. A learned potential cooled each from a melt, at 10 K/ps from 1,900 to 700 K, in a swollen box that it then released, which left it less dense, with wider voids. r²SCAN relaxed the cells to zero pressure, though a cube keeps a shear stress of about 1 GPa, and aged them: it put a vacancy (neutral, and +2) or a proton at each O, or a hydride beside each metal atom, relaxed, undid that and relaxed again, and kept any form that was over 0.04 eV lower with no O–O or metal–metal bond. A wider search can still find lower ones. A sputtered or ALD film isn't made so, and its structure may differ.", "known_errors": "Against PySCF's r²SCAN with all electrons in 11 small molecules, the gradients at In, Ga and Zn were on average 10 to 12% too small with the usual potentials, and 2 to 4% with semicore ones, which free the next s and p shells. With either they were about 4% too small at O, and 3% too large at H. In four cells of amorphous InGaZnO₄, semicore potentials raised In's by 10%, Ga's by 9% and Zn's by 4%. No value here is corrected for that. In five defects' cells with the usual potentials, a cutoff of 600 eV or four k-points moved an element's in r²SCAN by under 1% on average. No larger cell was tried, and no second code has repeated a film.", "lab_check": "Against seven measured couplings of Zn, Ga and O in crystalline oxides and hydroxides, r²SCAN's median miss was 20%, which misses our bar of 15%, LAK's 20% and HSE06's 18%. r²SCAN's were 20 to 26% too small at three Ga, 43% at the one Zn, and up to 17% too large at three O. With semicore potentials, which we tried afterwards, its median miss was 18%. We found none at In or H, or in a film.", "series": "Quadrupole couplings: added H atoms in amorphous InGaZnO₄ of low density (5.53 g/cm³)", "cell": {"name": "cell 5, site 166", "atoms_with_no_defect": "In24 Ga24 Zn24 O96", "side_Å": 13.09, "film's_density_g/cm³": 5.53}, "charge": "−1", "hydrogen_is": "a hydroxyl", "atoms_within_4_Å_of_the_defect_or_described_below,_by_their_numbers_in_this_cell,_xyz_in_Å": "H 168: 0.00 0.00 0.00; O 141: -0.63 -0.75 0.17; O 166: 1.06 1.33 0.51; Zn 69: -1.48 0.04 1.72; Zn 52: 0.57 -2.22 -0.78; O 77: -0.58 -1.38 -2.38; O 112: 2.28 -1.34 -1.08; O 79: -1.81 1.93 1.12; Ga 43: 1.72 0.94 2.23; In 17: -2.32 -1.44 -1.26; Zn 57: -0.01 2.77 1.22; Zn 53: -0.66 0.68 -2.91; Zn 59: 1.89 2.14 -1.12; O 97: 1.24 1.01 -2.66; O 145: -0.03 0.26 3.10; O 144: -1.45 2.29 -1.87; Ga 34: -2.65 1.99 -0.58; O 133: -3.39 0.32 -0.73; Ga 36: 2.67 -0.29 -2.53; O 80: -2.80 -2.61 0.45; In 16: 1.06 -4.20 1.15", "about_this_form": ["Its H is bonded as at charge +1, and metals nearby trap the two further electrons. Except in Ga-rich films with no In, such forms nearly always lie over their site's form at +1 in HSE06, even with the Fermi level at the conduction edge.", "The film doesn't go back once this defect is undone, so its changes include a lasting rearrangement."], "nuclei": [{"nucleus": "²H of atom 168", "is": "a hydroxyl's H", "neighbours_(and_how_many_O_each_metal_has)": "nearest O at 0.995 and 1.77 Å; its O has Zn at 1.94 Å (4 O), Zn at 2.12 Å (4 O), In at 2.32 Å (5 O)", "C_Q_MHz": {"r²SCAN": 0.212, "LAK": 0.21, "HSE06": 0.213}, "η": {"r²SCAN": 0.07, "LAK": 0.08, "HSE06": 0.07}}, {"nucleus": "¹⁷O of atom 141", "is": "a hydroxyl's O", "neighbours_(and_how_many_O_each_metal_has)": "Zn at 1.94 Å (4 O), Zn at 2.12 Å (4 O), In at 2.32 Å (5 O); H at 0.995 Å", "from_the_defect_Å": 0.99, "in_the_perfect_film": "Zn at 1.96 Å (4 O), Zn at 1.98 Å (4 O), In at 2.06 Å (5 O)", "moved_from_there_Å": 2.55, "in_the_perfect_film_in_r²SCAN": {"C_Q_MHz": -5.19, "η": 0.99}, "C_Q_MHz": {"r²SCAN": -4.64, "LAK": -4.93, "HSE06": -4.74}, "η": {"r²SCAN": 0.93, "LAK": 0.8, "HSE06": 0.94}}, {"nucleus": "¹¹⁵In of atom 16", "is": "a metal with a share of the trapped electrons", "neighbours": "O at 2.13, 2.23 and 2.30 Å; nearest metal Zn at 2.82 Å", "from_the_defect_Å": 4.48, "in_the_perfect_film": "O at 2.06, 2.09, 2.13, 2.24 and 2.32 Å; nearest metal Zn at 3.03 Å", "moved_from_there_Å": 0.2, "s_electrons_gained_in_r²SCAN": 0.22, "in_the_perfect_film_in_r²SCAN": {"C_Q_MHz": 235, "η": 0.88}, "C_Q_MHz": {"r²SCAN": -311, "LAK": -317, "HSE06": -333}, "η": {"r²SCAN": 0.96, "LAK": 0.92, "HSE06": 0.92}}], "other_atoms_within_4_Å": {"columns": "the atom (and its neighbours), its distance from the defect in Å, C_Q in MHz in the perfect film in r²SCAN, the same here in r²SCAN, LAK and HSE06, and η here in r²SCAN", "rows": ["O 166 (GaZn2, was GaZn3) 1.77 4.24 -3.95 -3.80 -4.06 0.95", "Zn 69 (4 O, was 3 O) 2.27 48.2 -13.0 -13.1 -13.6 0.64", "Zn 52 (4 O) 2.42 14.4 -3.8 3.8 3.9 0.92", "O 77 (InZn3) 2.81 -2.48 3.56 3.26 3.76 0.90", "O 112 (GaZn2, was GaZn3) 2.86 -2.38 4.80 4.44 5.01 0.69", "O 79 (InGaZn2) 2.87 -1.65 -1.56 -1.49 -1.62 0.78", "Ga 43 (5 O) 2.97 -19.1 -17.6 -17.7 -18.5 0.55", "In 17 (5 O, was 4 O) 3.01 -276 202 200 211 0.63", "Zn 57 (4 O) 3.03 26.9 30.3 30.7 -30.7 0.96", "Zn 53 (5 O) 3.06 -22.6 -26.0 -26.6 -26.7 0.71", "Zn 59 (5 O) 3.07 -32.1 21.9 22.5 22.3 0.57", "O 97 (GaZn3) 3.10 3.63 3.06 2.88 3.20 0.39", "O 145 (InGaZn2) 3.11 2.57 2.31 2.23 2.39 0.53", "O 144 (Ga2Zn) 3.29 5.58 5.66 5.31 5.85 0.26", "Ga 34 (4 O) 3.36 18.0 13.9 13.9 14.6 0.67", "O 133 (In2Ga) 3.48 4.91 5.25 4.90 5.50 0.36", "Ga 36 (5 O) 3.69 -7.0 -5.8 -5.9 -6.2 0.74", "O 80 (InGaZn) 3.86 5.20 5.73 5.31 5.95 0.60"]}, "run_times": ["r²SCAN ground state, with core levels and field gradients, in VASP, 2 runs (168 to 169 atoms): 653 to 769 s each on 16 vCPUs (Intel Xeon).", "LAK ground state, with core levels and field gradients, in VASP (169 atoms): 726 s on 16 vCPUs (Intel Xeon).", "HSE06 ground state, with core levels and field gradients, in VASP (169 atoms): 2,513 s on 16 vCPUs (Intel Xeon)."]}